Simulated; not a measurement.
{"formula": "CaSO4", "space_group": "Cmcm", "property": "point defect", "of": {"defect": "Fe on Ca's site"}, "method": {"name": "r²SCAN supercell at one k-point, searched from several starting structures in PBEsol, corrected for its size, and set against HSE06's band edges", "program": "VASP 6.6.1, with our DFT code for the band edges and the permittivity, and pydefect 0.10.1 for the correction", "known_error": "Twenty-nine levels of Ti to Cu, nearly all in tetrahedral semiconductors, were 0.2 eV from measured ones on average, but both in gaps of over 3.5 eV were 0.8 too high; formation energies were 0.5 eV off for Schottky and Frenkel pairs, nearly all in halides, and a like calculation of neutral oxygen vacancies was 0.8 eV off."}, "notes": ["Charges from +2 to −4 were calculated, in a supercell of 72 atoms whose images lie 9.9 Å apart. There, at one mean-value k-point, away from Γ, VASP relaxed 38 defect structures with PBEsol, and then, with r²SCAN, the best at each charge that the defect held. A relaxation stops, often at its first step in the second functional, once it is predicted to gain under 4 meV more in the first or 8 meV in the second, and that gain is counted. One that runs out of steps may have up to 50 meV left. The size correction (after Kumagai and Oba) uses a static permittivity of 5.8 to 7.3 by axis.", "An electron that might trap itself beside it wasn't sought. Places off the site weren't searched at a charge of 0, and so small an ion may lie lower at one. Only the nearest neighbours are listed, so longer bonds may be left out.", "The remaining notes are on the crystal's structure and ground state.", "The gap in r²SCAN is typically 20 to 30% too narrow, by our tests."], "caution": "Some of these results are doubtful; see the notes after them.", "structure": {"cell": {"a": 7.005, "b": 6.203, "c": 7.011}, "sites": [["Ca", "4c", 0, 0.1495, 0.25], ["S", "4c", 0, 0.6531, 0.25], ["O", "8f", 0, 0.2036, 0.5813], ["O", "8g", 0.1702, 0.512, 0.25]], "relaxed_in": "r²SCAN", "starting_structure": "a measured one from the Crystallography Open Database"}, "values": {"stable_charges": null, "transition_levels": null, "formation_energy_with_fermi_level_at_valence_band_top_eV": null, "formation_energy_with_fermi_level_in_mid_gap_eV": null}, "ground_state": {"method": "r²SCAN", "program": "our DFT code", "energy_above_hull_meV_per_atom": 0, "magnetic_order": "none"}, "notes_on_the_results": {"notes": ["The band edges are HSE06's, by our DFT code, 8.1 eV apart. Aligned by the mean electrostatic potential, HSE06's valence-band top lies 0.83 eV below r²SCAN's, and its conduction-band bottom 0.36 eV above r²SCAN's, whose gap is 6.90 eV with the supercell's settings. Unless it is said below, a deep level stays put while those edges move, so its depth changes by that edge's shift.", "The defect's levels aren't settled, since at a charge of −4 a run didn't finish or didn't settle.", "The study goes on without counting those runs of the defect, so none of the numbers below is settled. As the Fermi level rises through the gap, the defect's charge goes from +1 to 0, then −2, then −4. (+1/0) lies 2.29 eV above the valence-band top and 5.80 eV below the conduction-band bottom. (0/−2) lies 5.78 eV above the valence-band top and 2.32 eV below the conduction-band bottom. It takes more than one electron at once (negative U), and there the charge −1 lies 0.13 eV higher. (−2/−4) lies 6.24 eV above the valence-band top and 1.85 eV below the conduction-band bottom. It takes more than one electron at once (negative U), and there the charge −3 lies 0.70 eV higher.", "At a charge of 0, with four unpaired electrons and 95% of the atoms' spin on one Fe, it has 6 O at 2.10 to 2.44 Å, where Ca had 8 O at 2.35 to 2.55 Å (of which 2 O are now 2.85 to 2.91 Å away), and lies 0.3 Å off the site. At a charge of +1, with five unpaired electrons and 86% of the atoms' spin on one Fe, it has 8 O at 2.06 to 2.74 Å, where Ca had 8 O at 2.35 to 2.55 Å. At a charge of −2, with four unpaired electrons and 90% of the atoms' spin on one Fe, it has 3 O at 1.78 to 2.32 Å, where Ca had 8 O at 2.35 to 2.55 Å (of which 5 O are now 2.89 to 4.07 Å away), and lies 1.4 Å off the site, and one O atom has moved 1.7 Å off its site. At a charge of −4, with four unpaired electrons and 89% of the atoms' spin on one Fe, it has 3 O at 1.80 to 2.44 Å, where Ca had 8 O at 2.35 to 2.55 Å (of which 5 O are now 3.08 to 3.86 Å away), and lies 1.5 Å off the site, and 2 O atoms have moved 1.4 to 1.5 Å off their sites.", "Formation energy, not settled: 0.98 eV with the Fermi level in mid-gap (−1.31 eV at the valence-band top and −7.36 eV at the conduction-band bottom), under the conditions of growth that favour the defect most, with chemical potentials, counted from the elements at 0 K, of −1.40 eV for Fe and −6.75 eV for Ca, in equilibrium with solid Fe₂O₃ from the Materials Project, solid FeS₂ from the Materials Project and solid Fe₂(SO₄)₃ from the Materials Project. Where the energy is below zero, the defect would form until it had moved the Fermi level.", "At a charge of −2 the defect can capture a hole from the valence-band top, which frees 5.65 eV. Its luminescence isn't settled, since its levels aren't, so these numbers are only for information. The atoms then rearrange, by 14.7 amu^½ Å in mass-weighted distance, and give 2.53 eV to phonons, so the emission peaks at 3.12 eV. Of that relaxation, 0.38 eV is the correction for the cell's size, mostly for the ions' polarisation beyond it. The motion and its forces are only those within the cell. An atom moves by 1.5 Å or more, so that distance is too long if a like site lies nearer. By the forces that set off that motion, the phonons' mean energy is 43 meV, and so the Huang–Rhys factor is 58. That makes the band 0.78 eV wide at half its height in the cold, and 0.94 eV at 300 K. The two states' parabolas cross 0.96 eV up, which is the classical barrier to capture without light. Any error in HSE06's gap passes into these energies. This capture is at the level (−1/−2), 5.65 eV above the valence-band top and 2.44 eV below the conduction-band bottom. That isn't among the levels above, since the state at a charge of −1 misses being stable by 0.13 eV where it comes nearest. In that state, with three unpaired electrons and 98% of the atoms' spin on one Fe, it has 4 O at 2.05 to 2.29 Å, where Ca had 8 O at 2.35 to 2.55 Å (of which 4 O are now 2.99 to 3.29 Å away), and lies 0.9 Å off the site.", "At a charge of −4 at least one starting structure didn't settle, or rearranged the whole cell, and is left out. Where Fe has a partly filled d or f shell, its levels are less sure, since r²SCAN misplaces such a shell."]}, "run_times": {"this_property": ["Our DFT code, r²SCAN single point (12 atoms, 72 k-points): 7 s on 4 vCPUs (AMD EPYC).", "Our DFT code, HSE06 single point (12 atoms, 32 k-points): 12 s on 16 vCPUs (AMD EPYC).", "Our DFT code, r²SCAN single point with band energies (12 atoms, 108 k-points, bands at 4 k-points): 8 s on 4 vCPUs (AMD EPYC).", "Our DFT code, r²SCAN DFPT Γ-point phonons, permittivity and Born charges with their ground state (12 atoms, 72 k-points, further k-points of its own for the field's response): 16 s on 16 vCPUs (AMD EPYC).", "pydefect, finite-size charge corrections, 42 runs: 2 to 3 s each on 4 vCPUs, summing to 91 s.", "Its runs, timed or not, include those on the perfect crystal, and any on an element, but not those behind its hull of competing phases."]}}